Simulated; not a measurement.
{"formula": "Tm5Bi3", "space_group": "Pnma", "property": "orbital make-up of the electronic states", "method": {"name": "r²SCAN+rVV10, with Löwdin's projections of the states", "program": "our DFT code", "known_error": "In our tests on 61 crystals, our DFT code and VASP agreed within 0.05 eV on a centre and 1 point on a share nine times in ten, but another choice of orbitals often changes a share by 10 to 60% of itself, and typically moves a centre by 0.1 eV, or by 0.3 for an early metal's d and 0.7 for a metal's p."}, "notes": ["Our DFT code projects the states on free atoms' orbitals, made orthogonal by Löwdin's method, and our own script averages over energy, so counts and shares are approximate.", "A shell's centre is the mean energy of the middle 80% of its filled states, over all its element's atoms, and its marks are the means around their 10% and 90% points. Its count includes its share of the bonds, so a formally empty shell has one too.", "Energies are from the Fermi level, and states are counted down to −17 eV. A shell may have gaps between its marks, so its centre is a mean and needn't be a level. Weight in a distant band can pull a mark far out, and the centre too.", "Densities of states are of both spins, and are converged to about 5%, except beside narrow peaks and in dips. Those at the Fermi level are averaged over about 0.1 eV, so beside a steep edge they take in its tail.", "The rest of the states lies in shells that aren't named, such as most elements' outer s, or in no orbital, as between the atoms. Most metals' empty p shells aren't projected on, so their neighbours' counts and shares take in part of that weight.", "The d shell of Tm is wide enough to take in part of the neighbours' states, so its weight in the filled states and at the Fermi level can be too high.", "These states are calculated without spin–orbit coupling, which would split Bi 6p.", "The remaining notes are on the crystal's structure and ground state.", "Tm is calculated as trivalent, with its 4f electrons held in the core, so their moment and levels are left out. Its PAW file is pslibrary's, regenerated with an added f projector that was set by agreement with VASP.", "The ground state's values with spin–orbit coupling are our DFT code's without it, plus the changes that VASP finds in r²SCAN, since our DFT code can't add it with our PAW files that hold 4f electrons in the core."], "values": {"filled_shells": {"Tm 5d": {"electrons_per_atom": 2.2, "centre_eV": -2.01, "lower_mark_eV": null, "upper_mark_eV": -0.2}, "Bi 6s": {"electrons_per_atom": 1.5, "centre_eV": -11.64, "lower_mark_eV": -12.1, "upper_mark_eV": -10.5}, "Bi 6p": {"electrons_per_atom": 3.7, "centre_eV": -3.27, "lower_mark_eV": -4.9, "upper_mark_eV": -2.0}}, "states_at_the_fermi_level_per_eV_per_atom": 0.65, "mean_states_per_eV_per_atom_in_ranges_from_the_fermi_level": {"−1.5 to 0 eV": 0.5, "−0.3 to 0 eV": 0.75, "0 to 0.3 eV": 0.65, "0 to 1.5 eV": 0.69}, "shares_at_the_fermi_level_percent": {"Tm 5d": 87, "Bi 6p": 5, "the rest": 8}, "states_at_the_fermi_level_per_eV_per_atom_of_its_element": {"Tm 5d": 0.89, "Bi 6s": 0.007, "Bi 6p": 0.086}}, "structure": {"cell": {"a": 11.749, "b": 9.266, "c": 8.107}, "sites": [["Tm", "4c", 0.0051, 0.25, 0.0195], ["Tm", "4c", 0.2271, 0.25, 0.3285], ["Tm", "4c", 0.2909, 0.25, 0.8384], ["Tm", "8d", 0.0645, 0.0639, 0.689], ["Bi", "4c", 0.4715, 0.25, 0.1023], ["Bi", "8d", 0.1753, 0.5074, 0.0623]], "relaxed_in": "r²SCAN+rVV10", "starting_structure": "a calculated one from the Materials Project"}, "ground_state": {"method": "r²SCAN+rVV10", "program": "our DFT code", "energy_above_hull_meV_per_atom": 0, "magnetic_order_without_4f_moments": "none"}, "notes_on_the_results": {"notes": ["Part of Tm 5d lies far down, among the s bands, which pull its lower mark down to −7.0 eV, so that isn't given as a value.", "Within 1.5 eV of the Fermi level the density of states, per eV and atom and averaged over about 0.1 eV, is highest (0.94) at −0.30 eV. Within 1.5 eV of the Fermi level it is lowest (0.033) at the lower end of that range."]}, "run_times": {"this_property": ["Our DFT code, r²SCAN+rVV10 single point with density of states (32 atoms, 60 k-points, 336-point k-mesh for the density of states): 2.9 min on 16 vCPUs (AMD EPYC)."]}}